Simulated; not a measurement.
{"formula": "Au2Al", "space_group": "I4/mmm", "property": "electron–phonon coupling and superconductivity", "method": {"name": "An attempt at harmonic phonons and their coupling to the electrons by linear response in PBEsol, with spin–orbit coupling", "program": "dft", "known_error": "In our tests on 11 heavy superconductors it gave 0.4 to 3.4 times the measured transition temperatures, and typically 0.8 times."}, "notes": ["The second relaxation has no spin–orbit coupling.", "It's in PBEsol since we don't run r²SCAN's linear response with spin–orbit coupling.", "The remaining notes are on the crystal's structure and ground state.", "A real form can lie above another if it is made at high pressure or temperature. DFT can also misrank two forms, as r²SCAN puts rutile above anatase, and hcp Co above bcc."], "caution": "The crystal's structure or ground state is in some doubt; see the notes after the results.", "values": {"electron_phonon_coupling_lambda": null, "superconducting_temperature_K": null}, "structure": {"cell": {"a": 3.336, "c": 8.829}, "sites": [["Au", "4e", 0, 0, 0.3441], ["Al", "2a", 0, 0, 0]], "relaxed_in": "r²SCAN", "starting_structure": "a calculated one from the Materials Project"}, "ground_state": {"method": "r²SCAN", "program": "dft", "energy_above_hull_meV_per_atom": 18, "magnetic_order": "none"}, "notes_on_the_results": {"notes": ["No value is given. In PBEsol it has an imaginary harmonic phonon, of 4.5i meV at q = (0.5, 0, 0) in the reciprocal axes of the cell that is given. The crystal may distort, or be held by its atoms' own motion, or the functional may be wrong. A mode this small can also come from too few k-points. In that phonon, Au has 67% of the atoms' mean square displacement and Al 33%. That displacement is 58% along c and 42% in the plane of a and b. Of the mean square motion between Au and its nearest neighbours (Al and Au), 3% is along the bonds and the rest across them. For the linear response, the crystal was first relaxed again in PBEsol, where its volume is 1.5% smaller.", "The remaining notes are on the crystal's structure and ground state.", "Another structure of this formula, one built by analogy in space group Cmc2_1, lies 14 meV per atom below the crystal."]}, "run_times": {"this_property": ["PBEsol single point (3 atoms, 200 k-points): 4 s on 4 vCPUs (AMD EPYC).", "PBEsol relaxation, 2 runs (3 atoms): 9 s (864 k-points, 6 steps) and 15 s (4,608 k-points, 5 steps) on 4 vCPUs (AMD EPYC).", "PBEsol+SOC DFPT electron–phonon coupling with its ground state, Boltzmann resistivity and Eliashberg equations, stopped early after an imaginary phonon (3 atoms, 864 k-points, 32-point q-mesh): 73 s on 60 vCPUs (Intel Xeon).", "Together these used 75 vCPU-minutes."]}}